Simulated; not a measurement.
{"what": "The least recoil energy that knocks Cl off a surface, as in sputtering and in the ion step of plasma atomic layer etching", "surface": "bare TiN(100), then modified (added Cl: 2 in the cell, or 2.8 per nm²)", "kick": "It's given to the Cl atom, along the outward normal.", "series": "Other records change the material, its ending, the modifier, its coverage, the kicked atoms or the angle.", "method": "Born–Oppenheimer molecular dynamics in plane-wave PAW DFT, with r²SCAN in VASP, a cutoff of 400 eV and no dipole correction. It has a shifted 2×2 mesh, Gaussian smearing of 0.2 eV, whose free energy it follows, and the PAW files Cl, N and Ti_pv.", "search": "The kicked atoms are given one common velocity, and the rest start still, at 0 K. Velocity Verlet moves them on VASP's forces, with no thermostat and a time step that keeps each move under about 0.1 Å. As bonds stretch, the electrons are solved again from spin-polarised starts, and a lower state is taken. A trial near the threshold then goes back to about where that state became the lower. The energy that it still gains is added to the outward motion of the kicked atoms and their ligands. A trial ends once the leading atom has turned back, or has come clear, with whatever it carries, by 2.5 Å more than the covalent radii's sum and at least 4 Å, or by 0.8 Å less once it's over the whole slab and pulled by under 0.2 eV/Å. One that does neither in 1.6 ps or 700 steps, or that nears the slab's next image, counts as not leaving. One that is clear counts as leaving if it has energy to spare. That is its kinetic energy along the normal, less the binding that remains and the numerical drift of the total energy, of which a hot molecule, or one with atoms that weren't kicked, is charged only its rise's share. The binding comes from the slab and the fragment calculated apart, each neutral and as it stands. Kicks are tried until one that takes it off and one that doesn't lie within 6%. That assumes that a stronger kick never does less, which can fail where the atom runs into others or can take them with it. Where that seemed likely, a weaker kick was tried too.", "limits": "This is one site and one direction, and counts only the first flight. What leaves is taken to be neutral, and the electrons stay in their lowest state that was found. Their total spin is free to change, which a real flight may be too quick for, and would then cost more. There are no vibrations, which would spread the threshold, and no spin–orbit coupling, which would lower it for a heavy open-shell atom. It isn't the ion energy at which sputtering begins, since an ion passes on only part of its energy, and that has to be turned outwards.", "check_against_measurements": "Three thresholds in r²SCAN were checked against electron-beam damage. A threshold's largest part is the energy to free an atom, which was checked by 24 elements' cohesive energies, without zero-point or spin–orbit terms. In r²SCAN those are a mean of 0.36 eV (6%) off, and the differences between elements 0.51 eV (25%), of which 94% have the right sign. The three thresholds meet the marks that were set beforehand, and those differences miss theirs, of 20%. Neither check has a surface of this sort, so it's unchecked.", "slab": "Ti₃₂Cl₂N₃₂, over 71 Å². The slab was cut from the bulk crystal, with 4 atomic layers. The lowest 2 are held at the bulk's places. The modified layer is the lowest, in r²SCAN+rVV10 in our DFT code, of those that learned potentials proposed after 6,198 trial structures. A plasma leaves a layer that is less ordered, and often thicker. Its lattice is r²SCAN+rVV10's, from our DFT code. Its free atoms were relaxed in r²SCAN in VASP, to a largest force of 0.03 eV/Å.", "threshold_in_r²SCAN": {"eV": 4.21, "between_eV": [4.15, 4.378], "found": "where the spare energy vanishes, by interpolation", "the_Cl_leaves_just_above_it_as": "Cl", "ratio_to_the_frozen_removal_energy": 0.97}, "doubts": ["Some of these results are doubtful; see the notes after them."], "the_kicked_atoms": {"about": "In r²SCAN, before the kick. Bonds are judged by distance, up to 1.25 times the covalent radii's sum, but none is counted between a compound's cations, and only one for an H on a non-metal. Bader's charges scatter by about 0.1 e between like atoms.", "kicked_mass_Da": 35.5, "depth_of_the_Cl_under_the_highest_atom_Å": 0.0, "bonds_to_the_rest_Å": {"Cl–Ti": [2.31]}, "Bader_charges_e": {"the_kicked_Cl": -0.66, "mean_of_the_atoms_that_hold_it": {"Ti": 1.9}}}, "frozen_removal_energy": {"about": "The energy to take the kicked atoms far away with every atom frozen, theirs and the slab's, as single points on the r²SCAN structure. The slab and the free atoms are each neutral, and each the lowest that a few starting spins led to. The other methods start from r²SCAN's electronic states, and only rVV10 has long-range dispersion. Nothing relaxes, so it's more than a desorption energy.", "eV": {"r²SCAN": 4.34, "r²SCAN+rVV10": 4.5, "PBEsol": 4.39, "RPBE": 3.97}, "the_methods": "agree that it costs energy", "spread_eV": 0.53, "spread_%_of_r²SCAN's": 12.3, "moments_in_r²SCAN_μB": {"free Cl": 1, "the slab that is left": 0.05}}, "trials_in_r²SCAN": [{"kick_eV": 4.15, "outcome": "Cl comes clear, but would fall back", "after_fs": 82, "steps_calculated": 33, "highest_rise_Å": 2.64, "kinetic_energy_along_the_normal_eV": 0.98, "binding_that_remains_eV": 1.14, "spare_eV": -0.06, "gained_by_changes_of_spin_state_eV": 0.03, "drift_of_the_total_energy_%_of_the_kick": -2.3}, {"kick_eV": 4.378, "outcome": "Cl leaves", "after_fs": 78, "steps_calculated": 32, "highest_rise_Å": 2.66, "kinetic_energy_along_the_normal_eV": 1.17, "binding_that_remains_eV": 1.11, "spare_eV": 0.16, "drift_of_the_total_energy_%_of_the_kick": -2.2}, {"kick_eV": 6.37, "outcome": "Cl leaves", "after_fs": 58, "steps_calculated": 31, "highest_rise_Å": 2.76, "kinetic_energy_along_the_normal_eV": 3.12, "binding_that_remains_eV": 1.15, "spare_eV": 2.1, "gained_by_changes_of_spin_state_eV": 0.01, "drift_of_the_total_energy_%_of_the_kick": -2.0}], "the_slowest_flight_that_left": {"about": "In r²SCAN, after the kick of 4.378 eV. The rise, the kinetic energy and the pull are along the normal, for the centre of mass of the kicked atoms with any ligands that hung on them, less any that have broken away. Their moment is that within the PAW spheres, which hold only part of it.", "columns": ["fs", "rise_Å", "kinetic_energy_eV", "the_cell's_potential_energy_eV", "pull_back_eV_per_Å", "moment_μB"], "rows": [[10.63, 0.5, 3.69, 0.64, 1.99, 0.0], [23.5, 1.04, 2.66, 1.63, 1.79, 0.0], [38.79, 1.57, 1.88, 2.38, 1.16, 0.0], [55.63, 2.07, 1.43, 2.74, 0.62, 0.0], [72.47, 2.52, 1.22, 2.82, 0.32, 0.0]], "hardest_pull_eV_per_Å": 2.0, "at_a_rise_of_Å": 0.59, "as_Cl_comes_clear": {"angle_from_the_normal_deg": 0, "kinetic_energy_of_its_sideways_motion_eV": 0.0, "kinetic_energy_of_the_slab_eV": 0.26, "largest_move_of_an_atom_of_the_slab_Å": 0.17}}, "least_energy_of_a_particle_that_could_give_the_kick": {"about": "By the kinematics of one elastic head-on collision, from the r²SCAN threshold. They hold only for one direct hit from behind the atom, as by an electron that has crossed a thin foil, and aren't thresholds for a plasma's ions.", "an_ion_eV": {"He": 11.5, "Ne": 4.55, "Ar": 4.22, "Kr": 5.04, "Xe": 6.28}, "an_electron_keV": 64.0}, "tests_of_the_method": {"The frozen removal energy in r²SCAN on a shifted 4×4 mesh": {"eV": 4.36, "difference_eV": 0.03, "difference_%": 0.6}}, "structure": {"about": "In Å, with atoms counted from 0.", "cell": [[8.449, 0.0, 0.0], [0.0, 8.449, 0.0], [0.0, 0.0, 22.8]], "symbols": ["Ti", "Ti", "Ti", "Ti", "Ti", "Ti", "Ti", "Ti", "N", "N", "N", "N", "N", "N", "N", "N", "Ti", "Ti", "Ti", "Ti", "Ti", "Ti", "Ti", "Ti", "N", "N", "N", "N", "N", "N", "N", "N", "Ti", "Ti", "Ti", "Ti", "N", "N", "N", "N", "Ti", "Ti", "Ti", "Ti", "N", "N", "N", "N", "Cl", "Ti", "Ti", "Ti", "Ti", "N", "N", "N", "N", "Ti", "Ti", "Ti", "Ti", "N", "N", "N", "N", "Cl"], "positions": [[2.112, 4.224, 2.0], [4.224, 6.336, 2.0], [2.112, 0.0, 2.0], [4.224, 2.112, 2.0], [6.336, 4.224, 2.0], [0.0, 6.336, 2.0], [6.336, 0.0, 2.0], [0.0, 2.112, 2.0], [4.224, 4.224, 2.0], [6.336, 6.336, 2.0], [4.224, 0.0, 2.0], [6.336, 2.112, 2.0], [0.0, 4.224, 2.0], [2.112, 6.336, 2.0], [0.0, 0.0, 2.0], [2.112, 2.112, 2.0], [4.224, 4.224, 4.112], [6.336, 6.336, 4.112], [4.224, 0.0, 4.112], [6.336, 2.112, 4.112], [0.0, 4.224, 4.112], [2.112, 6.336, 4.112], [0.0, 0.0, 4.112], [2.112, 2.112, 4.112], [6.336, 4.224, 4.112], [0.0, 6.336, 4.112], [6.336, 0.0, 4.112], [0.0, 2.112, 4.112], [2.112, 4.224, 4.112], [4.224, 6.336, 4.112], [2.112, 0.0, 4.112], [4.224, 2.112, 4.112], [6.304, 4.224, 6.286], [0.0, 6.369, 6.286], [6.369, 0.0, 6.286], [0.0, 2.08, 6.286], [0.0, 4.224, 6.267], [2.112, 6.336, 6.258], [0.0, 0.0, 6.29], [2.112, 2.112, 6.258], [0.0, 4.224, 8.278], [2.112, 6.336, 8.306], [0.0, 0.0, 8.565], [2.112, 2.112, 8.306], [2.096, 4.224, 8.399], [4.224, 6.352, 8.399], [2.128, 0.0, 8.399], [4.224, 2.096, 8.399], [4.224, 4.224, 10.88], [10.528, 0.0, 6.286], [4.224, 2.144, 6.286], [10.593, -4.224, 6.286], [4.224, -2.145, 6.286], [4.224, 0.0, 6.267], [6.336, 2.112, 6.258], [4.224, -4.224, 6.29], [6.336, -2.112, 6.258], [4.224, 0.0, 8.278], [6.336, 2.112, 8.306], [4.224, -4.224, 8.565], [6.337, -2.112, 8.306], [6.321, 0.0, 8.399], [8.449, 2.128, 8.399], [6.352, -4.224, 8.399], [8.449, -2.128, 8.399], [8.448, 0.0, 10.88]], "held_atoms": [0, 1, 2, 3, 4, 5, 6, 7, 8, 9, 10, 11, 12, 13, 14, 15, 16, 17, 18, 19, 20, 21, 22, 23, 24, 25, 26, 27, 28, 29, 30, 31], "kicked_atoms": [48], "direction_of_the_kick": [0, 0, 1], "moves_of_over_0.2_Å_by_the_end_of_the_trial_at_4.378_eV": {"Cl 48": [0.0, 0.0, 2.66]}}, "notes_on_the_results": {"doubts": ["At 4.15 eV much binding remained where the trajectory stopped, 1.14 eV (27% of the kick). That usually means that the fragment still shares charge with the slab, which r²SCAN exaggerates. Any further loss to the slab is neglected.", "At 4.378 eV much binding remained where the trajectory stopped, 1.11 eV (25% of the kick). That usually means that the fragment still shares charge with the slab, which r²SCAN exaggerates. Any further loss to the slab is neglected."]}, "run_times": ["r²SCAN relaxation in VASP (66 atoms): 1,077 s on 32 vCPUs (AMD EPYC).", "single point in VASP (r²SCAN), 7 runs (65 to 66 atoms): 105 to 962 s each on 32 vCPUs (AMD EPYC, Intel Xeon).", "single points of a free atom or molecule in VASP, in several spin states (r²SCAN) (1 atoms): 31 s on 16 vCPUs (AMD EPYC).", "a leg of a r²SCAN trajectory in VASP, 4 runs (66 atoms): 1,535 to 5,171 s each on 32 vCPUs (AMD EPYC, Intel Xeon).", "single points in VASP (r²SCAN, r²SCAN+rVV10, PBEsol, RPBE), 2 runs (65 to 66 atoms): 248 to 283 s each on 32 vCPUs (AMD EPYC).", "single points of a free atom or molecule in VASP, in several spin states (r²SCAN, r²SCAN+rVV10, PBEsol, RPBE) (1 atoms): 41 s on 16 vCPUs (AMD EPYC).", "r²SCAN single point in VASP, with Bader's charges by critic2 (66 atoms): 126 s on 32 vCPUs (Intel Xeon)."]}